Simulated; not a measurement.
{"formula": "YAgSi2", "space_group": "Cmcm", "property": "Bader charges", "method": {"name": "r²SCAN, with Bader's analysis of the density", "program": "our DFT code", "known_error": "In our tests on over 100 crystals, our DFT code's and VASP's mean charges of an element differed by 0.01 e in the median, and by about 0.3 e at most, in perchlorates, where our DFT code's match a calculation with all the electrons."}, "notes": ["Sites are numbered by element in the order of the structure's list, and are given only where an element's atoms differ by 0.05 e or more.", "A Bader charge is not an oxidation state: in a salt it's usually smaller, and in an alloy it also counts how the atoms share the space.", "Our own script averages the atoms' charges, and gives any maximum of the density on a bond between two like atoms of a non-metal or metalloid to those atoms.", "Electrons between the atoms, as in an electride, count as an atom's unless the density has a maximum there."], "values": {"mean_charges_e": {"Y": 1.66, "Ag": -0.33, "Si": -0.66}, "charges_of_unlike_sites_e": {"Si1": -0.39, "Si2": -0.93}, "mean_basin_volumes_Å3": {"Y": 16.0, "Ag": 18.8, "Si": 20.0}}, "structure": {"cell": {"a": 4.101, "b": 17.503, "c": 4.162}, "sites": [["Y", "4c", 0, 0.0952, 0.25], ["Ag", "4c", 0, 0.7514, 0.25], ["Si", "4c", 0, 0.3379, 0.25], ["Si", "4c", 0, 0.4683, 0.25]], "relaxed_in": "r²SCAN", "starting_structure": "a calculated one from the Alexandria database"}, "ground_state": {"method": "r²SCAN", "program": "our DFT code", "energy_above_hull_meV_per_atom": 13, "magnetic_order": "none"}, "run_times": {"this_property": ["Our DFT code, r²SCAN single point with Bader charges (8 atoms, 576 k-points): 22 s on 4 vCPUs (AMD EPYC)."]}}